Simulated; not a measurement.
{"formula": "C5H3Ag2N2O5V", "space_group": "P-1", "property": "relaxed structure and formation energy", "method": {"name": "r²SCAN+rVV10", "program": "dft", "known_error": "On molecular and organic crystals with hydrogen in our tests, none with a Hubbard U, it put 14 formation energies 0.1 eV per atom below their measured enthalpies, and made volumes 5% too small, on average. Its competing phases and elements may have used any of our builds. Put on one zero, their energies agreed within 0.13 meV per atom in nine of ten, but about one magnetic run in fifty ended in another state."}, "notes": ["DFT took every step of the relaxation. No distortion of lower symmetry was looked for, except any that an order of spins or orbitals brings, so the crystal may be unstable against one.", "The hull is built from a list of measured and predicted phases of these elements, in the same method. Most of those were relaxed by a learned potential and then loosely by DFT, which in a few left the potential's cell as it was.", "In our tests the cohesive energies of 22 transition metals missed by 0.4 eV per atom on average, and a compound carries its elements' errors in proportion.", "An organic compound can lie far above the hull and still keep, since its bonds change only over high barriers.", "The groups are judged by their atoms' distances, and leave out bonds to metals.", "A label such as Ag1 counts that element's sites, in the structure's order.", "Our list of phases has no other structure of this formula, so none was compared.", "r²SCAN+rVV10 puts Cu's and Ag's filled d levels too high, so such a compound's gap is typically 0.6 to 1.1 eV too narrow, and can close."], "structure": {"cell": {"a": 3.495, "b": 11.867, "c": 18.953, "alpha": 88.36, "beta": 86.56, "gamma": 86.93}, "sites": [["Ag", "2i", 0.1204, 0.3389, 0.002], ["Ag", "2i", 0.1135, 0.7483, 0.6465], ["Ag", "2i", 0.2896, 0.2727, 0.8598], ["Ag", "2i", 0.3176, 0.8585, 0.5143], ["V", "2i", 0.245, 0.9229, 0.0507], ["V", "2i", 0.2767, 0.4347, 0.4452], ["C", "2i", 0.1854, 0.5045, 0.1321], ["C", "2i", 0.2208, 0.007, 0.3675], ["C", "2i", 0.2367, 0.3002, 0.6946], ["C", "2i", 0.3129, 0.2771, 0.6235], ["C", "2i", 0.3284, 0.8072, 0.7996], ["C", "2i", 0.3688, 0.3925, 0.1549], ["C", "2i", 0.4226, 0.8965, 0.3467], ["C", "2i", 0.4533, 0.7917, 0.8676], ["C", "2i", 0.5046, 0.8745, 0.2755], ["C", "2i", 0.4997, 0.378, 0.2227], ["O", "2i", 0.0194, 0.5075, 0.075], ["O", "2i", 0.1026, 0.0691, 0.3183], ["O", "2i", 0.1825, 0.027, 0.4328], ["O", "2i", 0.2023, 0.5844, 0.1735], ["O", "2i", 0.2035, 0.9687, 0.13], ["O", "2i", 0.2343, 0.5578, 0.519], ["O", "2i", 0.2452, 0.0621, 0.9846], ["O", "2i", 0.2901, 0.4972, 0.3687], ["O", "2i", 0.2706, 0.7786, 0.055], ["O", "2i", 0.312, 0.2922, 0.4329], ["N", "2i", 0.3277, 0.224, 0.7449], ["N", "2i", 0.3498, 0.7218, 0.7547], ["N", "2i", 0.3946, 0.3072, 0.1097], ["N", "2i", 0.4846, 0.1797, 0.6028], ["H", "2i", 0.0994, 0.38, 0.7109], ["H", "2i", 0.2059, 0.8878, 0.7814], ["H", "2i", 0.2323, 0.3386, 0.5831], ["H", "2i", 0.434, 0.8612, 0.9036], ["H", "2i", 0.4286, 0.9357, 0.2346], ["H", "2i", 0.4772, 0.4467, 0.2594]], "relaxed_in": "r²SCAN+rVV10", "before_relaxation": {"source": "a measured one from the Crystallography Open Database", "space_group": "P-1", "cell": {"a": 3.58, "b": 11.839, "c": 19.321, "alpha": 89.11, "beta": 87.72, "gamma": 86.24}, "sites": [["Ag", "2i", 0.135, 0.3391, 0.0023], ["Ag", "2i", 0.1372, 0.7428, 0.6454], ["Ag", "2i", 0.277, 0.2649, 0.8595], ["Ag", "2i", 0.3199, 0.8586, 0.5118], ["V", "2i", 0.2516, 0.9256, 0.0495], ["V", "2i", 0.2747, 0.4368, 0.446], ["C", "2i", 0.176, 0.5101, 0.1311], ["C", "2i", 0.207, 0.0091, 0.3684], ["C", "2i", 0.247, 0.2949, 0.6948], ["C", "2i", 0.319, 0.273, 0.6253], ["C", "2i", 0.321, 0.7981, 0.7995], ["C", "2i", 0.36, 0.3972, 0.1545], ["C", "2i", 0.401, 0.9006, 0.348], ["C", "2i", 0.441, 0.7873, 0.8667], ["C", "2i", 0.492, 0.8802, 0.2767], ["C", "2i", 0.497, 0.3842, 0.2216], ["O", "2i", 0.025, 0.5121, 0.0731], ["O", "2i", 0.111, 0.0758, 0.3221], ["O", "2i", 0.169, 0.0285, 0.4331], ["O", "2i", 0.191, 0.5906, 0.1733], ["O", "2i", 0.219, 0.9706, 0.1287], ["O", "2i", 0.232, 0.5517, 0.5225], ["O", "2i", 0.244, 0.0577, 0.9812], ["O", "2i", 0.279, 0.4973, 0.3707], ["O", "2i", 0.283, 0.7822, 0.0534], ["O", "2i", 0.313, 0.2951, 0.4347], ["N", "2i", 0.347, 0.219, 0.7437], ["N", "2i", 0.349, 0.7153, 0.7544], ["N", "2i", 0.401, 0.312, 0.1106], ["N", "2i", 0.497, 0.1775, 0.6046], ["H", "2i", 0.1237, 0.3652, 0.7081], ["H", "2i", 0.2113, 0.8694, 0.7851], ["H", "2i", 0.2396, 0.328, 0.5917], ["H", "2i", 0.413, 0.8502, 0.8968], ["H", "2i", 0.4363, 0.938, 0.2432], ["H", "2i", 0.4805, 0.4479, 0.2511]]}}, "values": {"formation_energy_eV_per_atom": -0.67, "energy_above_hull_meV_per_atom": 246, "cohesive_energy_eV_per_atom": 5.15, "band_gap_eV": 1.72, "gap_is_direct": true, "least_direct_gap_eV": 1.72, "density_g_per_cm3": 3.71, "volume_Å3_per_atom": 10.88, "magnetic_order": "none", "covalent_groups_of_non_metals_per_formula_unit": {"C5H3N2O2": 1}, "dimensions_of_bonding": 3, "is_polar": false, "nearest_neighbours_Å": {"C–H": 1.08, "C–O": 1.25, "C–N": 1.33, "V–O": 1.61, "Ag–N": 2.26, "Ag–O": 2.26}, "neighbours": {"Ag1, Ag3 and Ag4": "1 N at 2.26 to 2.33 Å, 4 O at 2.33 to 2.67 Å and 1 Ag at 2.85 to 2.86 Å [more O from 3.02 Å]", "Ag2": "3 O (1 at 2.26, 1 at 2.36 and 1 at 2.47 Å), 1 N at 2.26 Å and 1 Ag at 2.86 Å [AgO₃N, with angles of 88 to 150°]", "V1 and V2": "5 O at 1.61 to 2.04 Å [distorted VO₅ square pyramid]", "C1 and C2": "2 O at 1.25 to 1.27 Å (126 to 127° apart) and 1 C at 1.51 Å", "C3, C4, C5, C8, C9 and C10": "1 H at 1.08 Å, 1 N at 1.33 to 1.34 Å and 1 C at 1.39 Å (N–C–C 121 to 122°)", "C6 and C7": "1 N at 1.34 Å and 2 C at 1.39 to 1.51 Å", "O1 and O4": "1 C at 1.25 to 1.26 Å and 2 Ag at 2.35 to 2.56 Å", "O2": "1 C at 1.25 Å and 1 Ag at 2.36 Å (C–O–Ag 114°)", "O3": "1 C at 1.27 Å and 3 Ag (1 at 2.35, 1 at 2.53 and 1 at 2.54 Å)", "O5 and O8": "1 V at 1.61 Å", "O6 and O7": "3 V at 1.87 to 2.04 Å", "O9": "1 V at 1.71 Å and 4 Ag at 2.33 to 2.67 Å", "O10": "1 V at 1.71 Å and 3 Ag (1 at 2.26, 1 at 2.38 and 1 at 2.47 Å)", "N1, N2, N3 and N4": "2 C at 1.33 to 1.34 Å (117 to 118° apart) and 1 Ag at 2.26 to 2.33 Å", "H1, H2, H3, H4, H5 and H6": "1 C at 1.08 Å"}, "shortest_distances_of_other_pairs_Å": {"V–V": 3.13, "Ag–V": 3.23}, "lowest_mixture_of_other_formulas": [{"formula": "C3H3O3N3", "space_group": "C2/c", "share_of_atoms": 0.407, "formation_energy_eV_per_atom": -0.711, "structure_is_from": "the Materials Project"}, {"formula": "V3O5(OH)", "space_group": "P2_1/c", "share_of_atoms": 0.185, "formation_energy_eV_per_atom": -2.485, "structure_is_by_analogy": true}, {"formula": "C", "share_of_atoms": 0.148}, {"formula": "Ag", "share_of_atoms": 0.111}, {"formula": "NH4HCO3", "space_group": "Pccn", "share_of_atoms": 0.093, "formation_energy_eV_per_atom": -0.965, "structure_is_from": "the Materials Project"}, {"formula": "CO2", "space_group": "Pa-3", "share_of_atoms": 0.056, "formation_energy_eV_per_atom": -1.384, "structure_is_from": "the Materials Project"}], "energy_above_that_mixture_meV_per_atom": 246}, "measured": ["Measured at 193 K: a = 3.580 Å, b = 11.839 Å, c = 19.321 Å, α = 89.11°, β = 87.72° and γ = 86.24° (Inorganic Chemistry, 2008; COD 4305419). The relaxed volume is 4.1% smaller. In the measured cell, the relaxed fractional coordinates put every atom but H within 0.12 Å of its measured place, and every H within 0.23 Å. A measured place of H is often rough, above all where it was found with X-rays, which hardly see H and put it too near the atom that it is bonded to. One C atom's nearest C in the measured crystal lies at 1.47 Å, and in the relaxed one those two lie 1.51 Å apart. Either the calculation or the measurement may be at fault, since published coordinates are often much less sure than the cell."], "notes_on_the_results": {"notes": ["Through its 3 to 4 O and 1 N, each Ag shares edges with 0 to 3 Ag, and corners with 2 to 4 Ag (Ag–O–Ag 72 to 134°) and 1 to 2 V. Through its 5 O, V1 shares edges with 2 V, and corners with 4 Ag and 2 V (V–O–V 137°). Through its 5 O, V2 shares edges with 2 V, and corners with 3 Ag and 2 V (V–O–V 137°). That count leaves out C.", "Started from a learned potential's guess instead, DFT ends with 40 of the 72 atoms over 0.15 Å from the places that are given, by up to 0.73 Å for Ag, in a cell that is strained by up to 4%. That is 48 meV higher for all 72 atoms together, though on another k-mesh.", "The formation energy is relative to fcc Ag, bcc V, graphite, O₂ molecules, N₂ molecules and H₂ molecules.", "No moments survive from a start with parallel spins.", "The band gap is direct, at the zone-boundary point k = (0.5, 0, 0.5). The conduction bands are as low at the zone-boundary point k = (0.5, 0.5, 0.5), to within 0.01 eV. Here k is in the reciprocal axes of the conventional cell."]}, "run_times": {"relaxation_and_ground_state": ["The learned potential PET-OMat, first guess at the structure, which DFT may not use (72 atoms): 39 s on 4 vCPUs (AMD EPYC).", "r²SCAN+rVV10 single point, 3 runs (72 atoms): from 16 s (12 k-points, spin-polarised) to 61 s (56 k-points) on 16 vCPUs, summing to 1.7 min.", "r²SCAN+rVV10 relaxation, 5 runs (72 atoms): from 23 s (10 k-points, 8 steps) to 65 s (48 k-points, 2 steps) on 16 vCPUs, summing to 3.3 min.", "r²SCAN+rVV10 single point with band energies, 2 runs (72 atoms, 12 k-points): 23 s (bands at 29 k-points) and 25 s (bands at 54 k-points) on 16 vCPUs.", "Together these used 95 vCPU-minutes."]}}